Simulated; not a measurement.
{"formula": "C12H7ClFN3", "space_group": "P-1", "property": "Bader charges", "method": {"name": "r²SCAN+rVV10, with Bader's analysis of the density", "program": "our DFT code", "known_error": "In our tests on over 100 crystals, our DFT code's and VASP's mean charges of an element differed by 0.01 e in the median, and by about 0.3 e at most, in perchlorates, where our DFT code's match a calculation with all the electrons."}, "notes": ["Sites are numbered by element in the order of the structure's list, and are given only where an element's atoms differ by 0.05 e or more.", "A Bader charge is not an oxidation state: in a salt it's usually smaller, and in an alloy it also counts how the atoms share the space.", "Our own script averages the atoms' charges, and gives any maximum of the density on a bond between two like atoms of a non-metal or metalloid to those atoms.", "The remaining notes are on the crystal's structure and ground state.", "In a crystal of molecules, the gap in r²SCAN+rVV10 was typically 35 to 45% narrower than by G₀W₀ in our tests."], "structure": {"cell": {"a": 5.546, "b": 7.409, "c": 12.956, "alpha": 106.97, "beta": 89.47, "gamma": 101.39}, "sites": [["C", "2i", 0.0359, 0.2393, 0.114], ["C", "2i", 0.0616, 0.324, 0.7881], ["C", "2i", 0.0652, 0.836, 0.6127], ["C", "2i", 0.0791, 0.2382, 0.2244], ["C", "2i", 0.1091, 0.8383, 0.7184], ["C", "2i", 0.1194, 0.3032, 0.9648], ["C", "2i", 0.1692, 0.2429, 0.4343], ["C", "2i", 0.1839, 0.7715, 0.2099], ["C", "2i", 0.1823, 0.8306, 0.9496], ["C", "2i", 0.2158, 0.3619, 0.8772], ["C", "2i", 0.3142, 0.3155, 0.2751], ["C", "2i", 0.361, 0.3186, 0.3805], ["H", "2i", 0.1217, 0.3651, 0.7171], ["H", "2i", 0.2078, 0.8964, 0.5675], ["H", "2i", 0.2914, 0.9028, 0.7567], ["H", "2i", 0.3636, 0.9004, 0.9354], ["H", "2i", 0.4061, 0.4378, 0.8831], ["H", "2i", 0.4607, 0.3723, 0.2304], ["H", "2i", 0.5427, 0.3756, 0.4199], ["N", "2i", 0.1288, 0.7902, 0.0442], ["N", "2i", 0.2193, 0.3208, 0.0607], ["N", "2i", 0.2845, 0.8304, 0.1305], ["Cl", "2i", 0.3782, 0.8138, 0.3218], ["F", "2i", 0.2149, 0.2426, 0.5368]], "relaxed_in": "r²SCAN+rVV10", "starting_structure": "a measured one from the Crystallography Open Database"}, "values": {"mean_charges_e": {"C": 0.25, "H": 0.1, "N": -0.95, "Cl": -0.21, "F": -0.7}, "charges_of_unlike_sites_e": {"C1": 0.5, "C2": 0.04, "C3": 0.01, "C4": 0.01, "C5": -0.03, "C6": 0.94, "C7": 0.45, "C8": 0.73, "C9": 0.37, "C10": 0.01, "C11": -0.01, "C12": 0.01, "H1": 0.11, "H2": 0.09, "H3": 0.08, "H4": 0.13, "H5": 0.15, "H6": 0.07, "H7": 0.08, "N1": -0.88, "N2": -1.25, "N3": -0.71}, "mean_basin_volumes_Å3": {"C": 9.8, "H": 6.1, "N": 13.3, "Cl": 29.0, "F": 16.3}}, "ground_state": {"method": "r²SCAN+rVV10", "program": "our DFT code", "energy_above_hull_meV_per_atom": 350, "magnetic_order": "none"}, "notes_on_the_results": {"notes": ["The remaining notes are on the crystal's structure and ground state.", "Its volume ends 7% smaller than in the measured structure from which it began. The calculation leaves out thermal and zero-point expansion."]}, "run_times": {"this_property": ["Our DFT code, r²SCAN+rVV10 single point with Bader charges (48 atoms, 100 k-points): 31 s on 16 vCPUs (AMD EPYC)."]}}